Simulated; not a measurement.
{"formula": "Rb3Y2NpSe6", "space_group": "C2/m", "property": "effective masses", "method": {"name": "r²SCAN+rVV10 without spin–orbit coupling or phonons, as the bare bands' conductivity masses, averaged over each edge's carriers at 300 K", "program": "The DFT code and BoltzTraP2 26.3.1"}, "notes": ["A carrier's mass is the harmonic mean over directions.", "The distance to the next band is the least at one k-point, among the states within 0.1 eV of the edge.", "The moments are held in their order, which a real crystal may have lost at 300 K. Another order, even of nearly the same energy, can halve or double a heavy mass.", "Values are capped at 50 mₑ. A heavier mass is only rough, and the interpolation's noise can make it far too light.", "In reality an actinide's 5f bands are much changed by spin–orbit coupling and by correlation, which are left out, so the figures for any edge that is made of them are only a rough guide.", "The remaining notes are on the crystal's structure and ground state.", "A partly filled 5f shell has several states in r²SCAN, and a calculation can end in one that is up to 0.1 eV per atom above the lowest, with another gap and another ranking of the magnetic orders.", "The ground state's moments on neptunium are the spins alone, without the orbital moments that spin–orbit coupling brings. The real moments on neptunium, and their order, may be quite different, or they may vanish.", "r²SCAN puts the filled 5f levels of neptunium too high and the empty ones too low, so the real gap may be much wider than r²SCAN's.", "With spin–orbit coupling a gap in r²SCAN+rVV10 is usually too narrow, so it needn't be nearer the real one than the gap without.", "r²SCAN+rVV10 can choose the wrong magnetic order, or give one to a crystal that really has none."], "caution": "Some of these results are doubtful; see the notes after them.", "values": {"electron_mass_mₑ": 0.57, "electron_masses_by_direction_mₑ": {"along b": 0.49, "at 4° from a": 0.55, "at 4° from the normal to the ab plane": 0.72}, "electron_density_of_states_mass_mₑ": 1.4, "effective_density_of_conduction_states_at_300_K_per_cm3": 4.3e+19, "distance_to_the_next_conduction_band_of_its_spin_eV": 0.19, "hole_mass_mₑ": 7.3, "hole_masses_by_direction_mₑ": {"along a": 2.8, "along b": 29, "normal to the ab plane": "over 50"}, "hole_density_of_states_mass_mₑ": 5.8, "effective_density_of_valence_states_at_300_K_per_cm3": 3.5e+20, "distance_to_the_next_valence_band_of_its_spin_eV": 0.01}, "structure": {"cell": {"a": 7.349, "b": 12.741, "c": 8.271, "beta": 107.29}, "sites": [["Rb", "2a", 0, 0, 0], ["Rb", "4g", 0, 0.3346, 0], ["Y", "4h", 0, 0.1671, 0.5], ["Np", "2d", 0, 0.5, 0.5], ["Se", "4i", 0.2266, 0, 0.6988], ["Se", "8j", 0.2361, 0.3298, 0.6992]], "relaxed_in": "r²SCAN+rVV10", "starting_structure": "a calculated one from the Alexandria database"}, "ground_state": {"method": "r²SCAN+rVV10", "program": "dft", "energy_above_hull_meV_per_atom": 2, "magnetic_order": "antiferromagnetic", "kind_of_order_is_decided_in_this_method": false}, "notes_on_the_results": {"notes": ["Holes: 2.78 mₑ along a, 29.3 along b and 52 normal to the ab plane, with a harmonic mean of 7.27. Their density-of-states mass, with all bands and valleys, is 5.84 mₑ. At the edge's own wavevector, the next band of its spin lies 0.09 eV lower. Among the states within 0.1 eV of the edge, that vertical distance falls to about 0.01 eV.", "The gap of these bands, 1.20 eV, is well under HSE06's, 2.14, so their edges may be other states than the real ones, or have other shapes.", "The magnetic cell is twice as large as the crystal's primitive cell. That folds the bands, so the next band can be the same one, brought from another wavevector.", "The remaining notes are on the crystal's structure and ground state.", "The ground state's band edges weren't searched for again with spin–orbit coupling, so its gap with that may be too wide."], "on_the_method": {"known_error": "We have no test on magnets or on bands as narrow as its holes', whose masses depend strongly on the functional, and whose real carriers often hop as small polarons."}}, "run_times": {"this_property": ["r²SCAN+rVV10 single point with band energies, 6 runs (24 atoms, 72 k-points, spin-polarised): from 5.3 min (bands at 27 k-points) to 12 min (bands at 320 k-points) on 16 vCPUs (Intel Xeon), summing to 48 min.", "BoltzTraP2, band interpolation and Boltzmann transport (24 atoms, 16 bands, 631 irreducible k-points): 14 s on 4 vCPUs (AMD EPYC).", "Together these used 13 vCPU-hours."]}}